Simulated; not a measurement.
{"formula": "Ti2VAuC", "space_group": "P4/mmm", "property": "relaxed structure and formation energy", "method": {"name": "r²SCAN", "program": "our DFT code", "known_error": "On magnetic metals in our tests, it missed measured formation enthalpies by 0.08 eV per atom and volumes by 2% on average. Its competing phases and elements may have used any of our builds. Put on one zero, their energies agreed within 0.13 meV per atom in nine of ten, but about one magnetic run in fifty ended in another state."}, "notes": ["A learned potential took the relaxation's first steps, and DFT finished it. No distortion of lower symmetry was looked for, except any that an order of spins or orbitals brings, so the crystal may be unstable against one.", "The values with spin–orbit coupling rest on a further run, with no atom moved and the spins started along c. All the others leave it out. In our tests on six compounds, our DFT code and VASP differed by 0.01 eV per atom on average in the coupling's effect on the formation energy.", "The hull is built from a list of measured and predicted phases of these elements, in the same method. Most of those were relaxed by a learned potential and then loosely by DFT, which in a few left the potential's cell as it was.", "In our tests the cohesive energies of 22 transition metals missed by 0.4 eV per atom on average, and a compound carries its elements' errors in proportion.", "The states at the Fermi level are averaged over about 0.1 eV.", "The formation energy is relative to ω-Ti (lower in r²SCAN than its usual form), bcc V, fcc Au and graphite.", "Our list of phases has no other structure of this formula, so none was compared.", "r²SCAN can give a metal moments that are too large, or that the real one lacks, and can choose the wrong order."], "structure": {"cell": {"a": 4.186, "c": 3.986}, "sites": [["Ti", "2e", 0, 0.5, 0.5], ["V", "1a", 0, 0, 0], ["Au", "1c", 0.5, 0.5, 0], ["C", "1b", 0, 0, 0.5]], "relaxed_in": "r²SCAN", "before_relaxation": {"source": "a calculated one from the Alexandria database", "space_group": "P4/mmm", "cell": {"a": 4.206, "c": 3.992}, "sites": [["Ti", "2e", 0, 0.5, 0.5], ["V", "1a", 0, 0, 0], ["Au", "1c", 0.5, 0.5, 0], ["C", "1b", 0, 0, 0.5]]}}, "values": {"formation_energy_eV_per_atom": -0.632, "energy_above_hull_meV_per_atom": 0, "cohesive_energy_eV_per_atom": 5.65, "band_gap_eV": 0.0, "states_at_fermi_level_per_eV_per_atom": 0.47, "unenhanced_sommerfeld_coefficient_mJ_per_K2_per_mol_of_atoms": 1.1, "density_g_per_cm3": 8.46, "volume_Å3_per_atom": 13.97, "magnetic_order": "antiferromagnetic", "kind_of_order_is_decided_in_this_method": true, "net_moment_μB_per_formula_unit": 0.0, "formation_energy_with_spin_orbit_eV_per_atom": -0.653, "band_gap_with_spin_orbit_eV": 0.0, "states_at_fermi_level_with_spin_orbit_per_eV_per_atom": 0.47, "dimensions_of_bonding": 3, "is_polar": false, "nearest_neighbours_Å": {"V–C": 1.99, "Ti–C": 2.09, "Ti–Au": 2.89}, "neighbours": {"Ti": "2 C at 2.09 Å (180° apart), 4 V at 2.89 Å, 4 Au at 2.89 Å and 4 Ti at 2.96 Å", "V": "2 C at 1.99 Å (180° apart), 8 Ti at 2.89 Å and 4 Au at 2.96 Å", "Au": "8 Ti at 2.89 Å and 4 V at 2.96 Å [cuboctahedron]", "C": "2 V at 1.99 Å and 4 Ti at 2.09 Å [CV₂Ti₄ octahedron]"}, "shortest_distances_of_other_pairs_Å": {"V–V": 3.99, "Au–Au": 3.99}, "lowest_mixture_of_other_formulas": [{"formula": "Ti3AuC", "space_group": "Pm-3m", "share_of_atoms": 0.605, "formation_energy_eV_per_atom": -0.721, "structure_is_from": "Alexandria"}, {"formula": "V2C", "space_group": "Pnma", "share_of_atoms": 0.237, "formation_energy_eV_per_atom": -0.572, "structure_is_by_analogy": true}, {"formula": "TiAu2", "space_group": "Cmcm", "share_of_atoms": 0.111, "formation_energy_eV_per_atom": -0.489, "structure_is_from": "our own calculations"}, {"formula": "V8Au", "space_group": "I4/mmm", "share_of_atoms": 0.047, "formation_energy_eV_per_atom": -0.066, "structure_is_by_analogy": true}], "energy_above_that_mixture_meV_per_atom": -3}, "notes_on_the_results": {"notes": ["The V₂C in the mixture lies 9 meV per atom below a measured form, which is in space group Pbcn (COD 1533881)."]}, "run_times": {"relaxation_and_ground_state": ["The learned potential PET-OMat, first guess at the structure, which DFT may not use (5 atoms): 14 s on 4 vCPUs (Intel Xeon).", "Our DFT code, r²SCAN single point, 10 runs: from 10 s (5 atoms, 600 k-points, light settings) to 34 s (5 atoms, 1,296 k-points, spin-polarised) on 4 vCPUs (Intel Xeon), summing to 3.2 min.", "Our DFT code, r²SCAN single point, 3 runs (10 atoms, spin-polarised): from 10 s (700 k-points) to 26 s (384 k-points, light settings) on 16 vCPUs, summing to 51 s.", "Our DFT code, r²SCAN relaxation (5 atoms, 588 k-points, spin-polarised, 5 steps): 18 s on 4 vCPUs (Intel Xeon).", "Our DFT code, r²SCAN relaxation (10 atoms, 300 k-points, spin-polarised, 5 steps): 11 s on 16 vCPUs (AMD EPYC).", "Our DFT code, r²SCAN single point with band energies (10 atoms, 700 k-points, bands at 272 k-points, spin-polarised): 37 s on 16 vCPUs (Intel Xeon).", "Our DFT code, r²SCAN single point with density of states (10 atoms, 128 k-points, 1,024-point k-mesh for the density of states, spin-polarised): 9 s on 16 vCPUs (AMD EPYC).", "Our DFT code, r²SCAN+SOC single point with density of states (10 atoms, 128 k-points, 1,024-point k-mesh for the density of states): 28 s on 16 vCPUs (AMD EPYC).", "Together these used 51 vCPU-minutes."]}}